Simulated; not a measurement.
{"formula": "SrAuZn2Al", "space_group": "Imm2", "property": "surface energy and work function", "of": {"face": "(0 1 1)", "terminations": ["half a plane of Sr, with Al at 1.01 Å beneath it as cut", "half a plane of Sr, with Zn at 1.04 Å beneath it as cut"]}, "method": {"name": "r²SCAN on a slab", "program": "dft", "known_error": "In our r²SCAN tests, work functions were 0.2 eV too low on average and up to 0.7 (37 faces of 16 crystals), and five elements' mean surface energies within 21% of measurement; compounds' are untested."}, "notes": ["The surface stress is rough: in our test on one face of a metal, it went from 0.8 to 1.9 N/m with the mesh and the thickness.", "The cut leaves half of one plane on each side, and a face that ends in a whole plane can have very different values.", "The cut breaks 15.6 Sr–Zn (3.34 to 3.56 Å), 11.7 Zn–Al (2.62 to 3.06 Å), 7.8 Sr–Al (3.51 to 3.52 Å), 7.8 Sr–Au (3.34 Å) and 3.9 Au–Zn (2.65 Å) bonds per nm², for the two new faces together.", "The slab's two sides differ, so its energy and stress are their means, and any pair of numbers is in the order of the terminations.", "The slab is bare and stoichiometric. A learned potential (PET-OMat) chose its cut and starting positions, from which r²SCAN relaxed it, with its middle held. A reconstruction may have been missed, and no other thickness was tried.", "The values leave out spin–orbit coupling."], "structure": {"cell": {"a": 4.308, "b": 4.355, "c": 11.076}, "sites": [["Sr", "2a", 0, 0, 0], ["Au", "2a", 0, 0, 0.3805], ["Zn", "2a", 0, 0, 0.6193], ["Zn", "2b", 0, 0.5, 0.244], ["Al", "2b", 0, 0.5, 0.7503]], "relaxed_in": "r²SCAN", "starting_structure": "a calculated one from the Alexandria database", "slab": {"atoms": 40, "thickness_A": 16.2, "surface_cell": {"a": 4.31, "b": 11.9, "gamma": 90.0}}}, "values": {"mean_surface_energy_J_per_m2": 1.05, "work_function_eV": [3.1, 2.95], "mean_tensile_surface_stress_averaged_over_directions_N_per_m": 0.2, "outer_atoms_move_out_from_slab_middle_A": [{"Sr": -0.18}, {"Sr": -0.19}]}, "ground_state": {"method": "r²SCAN", "program": "dft", "energy_above_hull_meV_per_atom": 31, "magnetic_order": "none"}, "notes_on_the_results": {"notes": ["Another cut of this face gives 0.99 J/m², as the mean of its two sides."]}, "run_times": {"this_property": ["The learned potential PET-OMat, first guess at the structure, which DFT may not use (5 atoms): 8 s on 4 vCPUs (Intel Xeon).", "The learned potential PET-OMat, screening and relaxations of candidate slabs, 3 runs (at most 112 atoms): from 39 s (1 face) to 2.7 min (12 faces) on 16 vCPUs (AMD EPYC), summing to 4.2 min.", "r²SCAN relaxation in a fixed cell, 4 runs (cell with vacuum): from 15 s (15 atoms, 81 k-points, 4 steps) to 82 s (40 atoms, 36 k-points, 5 steps) on 16 vCPUs (AMD EPYC), summing to 3.2 min.", "r²SCAN single point, 6 runs: from 17 s (5 atoms, 2,704 k-points) to 72 s (30 atoms, 81 k-points, cell with vacuum) on 16 vCPUs (AMD EPYC), summing to 3.6 min.", "r²SCAN single point, 2 runs (5 atoms): 3.4 min (2,025 k-points) and 3.4 min (2,028 k-points) on 4 vCPUs (Intel Xeon).", "Together these used 3.4 vCPU-hours.", "These runs were for 4 cuts of its faces together."]}}